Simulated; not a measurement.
{"formula": "CsNdS2", "space_group": "R-3m", "property": "refractive index and optical absorption", "method": {"name": "r²SCAN+rVV10 by independent particles, moved to HSE06's gap, without excitons, local fields, phonons or spin–orbit coupling", "program": "our DFT code"}, "notes": ["The 4f electrons of Nd are held in the core, so every transition from or to them is missing, and the real crystal can absorb light below these onsets.", "The onsets share the error of HSE06's gap. In our tests on six semiconductors with 4f electrons in the core, HSE06's gap was narrower than the measured one, mostly an edge of absorption, by 0.35 eV on average and by up to 0.6.", "Coordinates of k are in the reciprocal axes of the conventional cell.", "The remaining notes are on the crystal's structure and ground state.", "Nd is calculated as trivalent, with its 4f electrons held in the core, so their moment and levels are left out. Its PAW file is pslibrary's, regenerated with an added f projector that was set by agreement with VASP.", "The gap in r²SCAN+rVV10 is usually too narrow, but the 4f levels that are left out, above all Pr's and Tb's, can really lie inside a wide gap, and make the real one narrower still."], "structure": {"cell": {"a": 4.206, "c": 24.178}, "sites": [["Cs", "3a", 0, 0, 0], ["Nd", "3b", 0, 0, 0.5], ["S", "6c", 0, 0, 0.2296]], "relaxed_in": "r²SCAN+rVV10", "starting_structure": "a calculated one from the Materials Project"}, "values": {"refractive_index_at_long_wavelengths": 2.18, "electronic_permittivity": 4.73, "refractive_index_at_589_nm": 2.28, "refractive_index_at_589_nm_by_polarisation": {"across c": 2.31, "along c": 2.22}, "birefringence_at_long_wavelengths": 0.075, "birefringence_at_589_nm": 0.095, "abbe_number": 14, "onset_of_direct_absorption_at_1_per_μm_eV": 3.43, "onset_above_band_gap_eV": 0.43, "onset_of_direct_absorption_at_10_per_μm_eV": 3.59, "direct_absorption_at_589_nm_per_μm": 0, "efficiency_of_an_ideal_solar_cell_0.5_μm_thick_by_direct_absorption_percent": 1.3}, "ground_state": {"method": "r²SCAN+rVV10", "program": "our DFT code", "energy_above_hull_meV_per_atom": 0, "magnetic_order_without_4f_moments": "none"}, "notes_on_the_results": {"notes": ["Every transition is moved up by 0.64 eV, which makes the least direct gap 3.42 eV, as in HSE06. The band gap in HSE06 is 3.00 eV, and without phonons nothing is absorbed between the two.", "The transition across r²SCAN+rVV10's least direct gap, at the zone-boundary point k = (0, 0.5, 1), is allowed: its Kane energy 2|p|²/m is 1.12 eV, as a mean over polarisations (0.52 across c and 2.3 along c). Another strong transition lies only 0.04 eV higher, and isn't counted.", "The polarisations' onsets lie close together: their spread, from where one reaches 1 per μm to where all do, is 0.02 eV.", "Up to 10 eV, the mean ε₂, smoothed, has peaks of 5.2 at 4.4 eV and 9.1 at 7.5 eV.", "Sunlight (AM1.5G) offers 1.9 mA/cm² above the band gap of 3.00 eV, of which a film 500 nm thick on a mirror, with no reflection at its front, absorbs 0.5 by direct transitions. With only the radiative loss of a perfect absorber with that gap, a film's efficiency would be 1.3%. With so indirect a gap a real film also absorbs with a phonon's help, as silicon does, and could be far more efficient."], "on_the_method": {"known_error": "We have no test with 4f electrons held in the core, and in our tests on 54 other crystals with direct gaps over 1.2 eV, it missed the refractive index measured below the gap by 3% on average."}}, "run_times": {"this_property": ["Our DFT code, HSE06 single point with band energies (4 atoms, 100 k-points, bands at 1 k-point): 20 s on 16 vCPUs (AMD EPYC).", "Our DFT code, r²SCAN+rVV10 single point with independent-particle optics, 2 runs (4 atoms, 196 k-points): 7 s (1 k-point for the optics, 15 empty bands) and 46 s (28 empty bands) on 4 vCPUs (AMD EPYC).", "Together these used 8.9 vCPU-minutes."]}}